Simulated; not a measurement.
{"formula": "MnAl6", "space_group": "Cmcm", "property": "pair of antisites", "of": {"defect": "Al and Mn on each other's sites", "charge": 0}, "method": {"name": "r²SCAN supercell, relaxed in a fixed cell", "program": "dft", "known_error": "It wasn't checked against measurement; in seven tests a larger cell changed it by up to 0.34 eV, and may change it by more where the two atoms aren't neighbours or leave their sites."}, "notes": ["Two nearby atoms of unlike elements, from among Al and Mn, were exchanged in an antiferromagnetic supercell of 56 atoms that repeats every 9.9 Å, and all atoms were relaxed in the fixed cell.", "An element's sites are numbered in the order in which the structure lists them.", "The remaining notes are on the crystal's structure and ground state.", "r²SCAN can give a metal moments that are too large, or that the real one lacks, and can choose the wrong order."], "structure": {"cell": {"a": 7.502, "b": 6.427, "c": 8.816}, "sites": [["Mn", "4c", 0, 0.0382, 0.25], ["Al", "8e", 0.1748, 0, 0], ["Al", "8f", 0, 0.3582, 0.1001], ["Al", "8g", 0.1834, 0.711, 0.25]], "relaxed_in": "r²SCAN", "starting_structure": "a calculated one from the Materials Project"}, "values": {"energy_to_exchange_two_nearby_atoms_eV": 1.29}, "ground_state": {"method": "r²SCAN", "program": "dft", "energy_above_hull_meV_per_atom": 16, "magnetic_order": "antiferromagnetic"}, "notes_on_the_results": {"notes": ["The cheapest pair is Al2–Mn (2.44 Å), whose exchange takes 1.29 eV.", "The mean distance to the atoms that were nearest to each site goes from 2.54 to 2.55 Å with Mn on Al2's site (3 Al) and from 2.55 to 2.65 Å with Al on Mn's site (9 Al and 1 Mn, which end at 2.52 to 2.73 Å).", "The exchanged atoms' moments: Mn +2.8 μB, against −1.6 on its own site. Each is counted in a sphere whose size follows the atom's shortest bond, so part of a change can come from that. It has a net moment of 3.75 μB.", "A learned potential (PET-OMat) gave DFT its first guesses, and found no other low minimum by pushing the atoms around this pair, leaving aside any in which it goes back. Also relaxed: Al1–Mn (2.58 Å), 0.24 eV higher; Al3–Mn (2.51 Å), 0.50 eV higher; Al3–Mn (2.62 Å), 0.55 eV higher. That comparison is only on the relaxation's coarser k-points."]}, "run_times": {"this_property": ["The learned potential PET-OMat, relaxations of a supercell with an antisite pair (56 atoms, 4 defect positions): 30 s on 16 vCPUs (AMD EPYC).", "r²SCAN relaxation in a fixed cell, 7 runs (56 atoms, 3×3×3 k-mesh, spin-polarised): from 60 s to 1.8 min (both of those: 5 steps) on 16 vCPUs (AMD EPYC), summing to 8.6 min.", "r²SCAN single point, 6 runs (spin-polarised): from 29 s (14 atoms, 768 k-points) to 4.4 min (56 atoms, 192 k-points) on 16 vCPUs (AMD EPYC), summing to 8.2 min.", "r²SCAN single point (14 atoms, 108 k-points, spin-polarised): 19 s on 4 vCPUs (AMD EPYC).", "Together these used 4.6 vCPU-hours.", "Its runs, timed or not, include those on the perfect crystal."]}}